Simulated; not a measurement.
{"formula": "CaSi2B2O8", "space_group": "Pnma", "property": "surface energy and band edges", "of": {"face": "(0 0 1)", "termination": "Si2O2, with O at 0.23 Å beneath it as cut"}, "method": {"name": "r²SCAN on a slab, with HSE06 for the band edges that are marked so", "program": "dft", "known_error": "In our tests on ten faces, ionisation energies were on average 0.4 eV off in HSE06 and 0.8 in r²SCAN, and up to 1.1 and 1.7 too low (MgO), and seven faces' affinities 0.3 and 0.4 eV off on average, and up to 0.9 and 1.2; the surface energy is untested."}, "notes": ["The cut parts groups that share a corner in the crystal, and leaves the bridging O on only one of them. Such a face may bond again in a way that wasn't found, and lie much lower.", "The band edges are the crystal's own, and leave out the face's states in the gap.", "The cut breaks 6.4 Ca–O (2.47 Å) and 6.4 Si–O (1.63 Å) bonds per nm², for the two new faces together.", "The slab is bare and stoichiometric. A learned potential (PET-OMat) chose its cut and starting positions, from which r²SCAN relaxed it, with its middle held. A reconstruction may have been missed.", "The remaining notes are on the crystal's structure and ground state.", "The gap in r²SCAN is typically 20 to 30% too narrow, by our tests."], "caution": "Some of these results are doubtful; see the notes after them.", "structure": {"cell": {"a": 8.038, "b": 7.734, "c": 8.773}, "sites": [["Ca", "4c", 0.1146, 0.25, 0.0769], ["Si", "8d", 0.0531, 0.0556, 0.6925], ["B", "8d", 0.2418, 0.0794, 0.4195], ["O", "4c", 0.3168, 0.25, 0.4288], ["O", "4c", 0.4859, 0.25, 0.8366], ["O", "8d", 0.1009, 0.0786, 0.3142], ["O", "8d", 0.126, 0.0423, 0.865], ["O", "8d", 0.1935, 0.0035, 0.5681]], "relaxed_in": "r²SCAN", "starting_structure": "a measured one from the Crystallography Open Database", "slab": {"atoms": 156, "thickness_A": 26.3, "surface_cell": {"a": 7.73, "b": 8.04, "gamma": 90.0}}}, "values": {"surface_energy_J_per_m2": 0.99, "ionisation_energy_eV": 7.88, "electron_affinity_eV": 1.4, "ionisation_energy_hse06_eV": 8.76, "electron_affinity_hse06_eV": 1.08, "gap_at_face_eV": 5.81, "filled_surface_states_above_valence_top_eV": 0.41, "empty_surface_states_below_conduction_bottom_eV": 0.26, "tensile_surface_stress_averaged_over_directions_N_per_m": 0.5, "outer_atoms_move_out_from_slab_middle_A": {"O": 0.36, "Si": -0.9}}, "ground_state": {"method": "r²SCAN", "program": "dft", "energy_above_hull_meV_per_atom": 0, "magnetic_order": "none"}, "notes_on_the_results": {"notes": ["Relaxing moves O atoms by up to 1.7 Å, so the values are of a face that has rearranged, and may no longer end as it was cut.", "The gap is wider than any in our tests, so the band edges may be off by more than in those.", "The surface stress isn't converged with thickness: a thinner slab gives 0.3 N/m.", "Another cut of this face gives 0.94 J/m²."]}, "run_times": {"this_property": ["The learned potential PET-OMat, first guess at the structure, which DFT may not use (52 atoms): 17 s on 4 vCPUs (AMD EPYC).", "The learned potential PET-OMat, screening and relaxations of candidate slabs, 4 runs: from 4.2 min (at most 128 atoms, 1 face) to 26 min (at most 200 atoms, 6 faces) on 16 vCPUs (AMD EPYC), summing to 50 min.", "r²SCAN relaxation in a fixed cell, 8 runs (6 k-points, cell with vacuum): from 28 s (104 atoms, 6 steps) to 85 s (156 atoms, 8 steps) on 16 vCPUs, summing to 7.7 min.", "r²SCAN single point, 13 runs: from 12 s (52 atoms, 30 k-points) to 51 s (156 atoms, 9 k-points, cell with vacuum) on 16 vCPUs (AMD EPYC), summing to 6.6 min.", "r²SCAN single point, 2 runs (52 atoms, 3×3×3 k-mesh): 18 to 22 s each on 4 vCPUs (AMD EPYC).", "r²SCAN single point with band energies, 5 runs: from 8 s (52 atoms, 3×3×3 k-mesh, bands at 1 k-point) to 2.6 min (156 atoms, 9 k-points, bands at 16 k-points, cell with vacuum) on 16 vCPUs (AMD EPYC), summing to 8.1 min.", "HSE06 single point (52 atoms, 3×3×3 k-mesh): 30 s on 16 vCPUs (AMD EPYC).", "HSE06 single point, 4 runs (104 atoms, 4 k-points, cell with vacuum): 74 s to 3.7 min each on 16 vCPUs (AMD EPYC), summing to 8.0 min.", "Together these used 22 vCPU-hours.", "These runs were for 4 cuts of its faces together."]}}